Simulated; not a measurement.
{"material": "Pm-3n W(100) on P6₃/mmc Zr(10-10)", "family": "joints between two conductors", "design": {"substrate": "Zr", "film": "W Pm-3n", "fit": 1}, "method": "One abrupt interface between two stoichiometric slabs in vacuum, at 0 K, with the film strained to the substrate. Indices are on the axes of each space group's standard setting. Each crystal was relaxed beforehand in r²SCAN+rVV10 in VASP. The learned potential PET-MAD ranked its faces and endings, and with D3 chose the arrangement, and but for magnetic metals and some other magnets set the film's thinning and inner displacements and each slab's far face, which DFT holds as they are. r²SCAN+rVV10 in our DFT code (PAW, 480 eV, dipole correction) relaxed up to 6 Å on each side of the interface, and the same atoms of each slab alone, for up to three pairs of endings. The values are those of the pair with the highest work of separation less the cost of its two cuts, which is the potential's less what the bare slabs gain in DFT.", "check_against_measurements": {"summary": "The works were compared with published values for 30 pairs. The 6 pairs of solid elements, whose values rest on estimated surface energies, were 0.27 J/m² off (root mean square), but the 24 of a metal on a carbide, nitride or boride, mostly measured as liquid drops and then raised by 28% (the median by which the solid metals' calculated surface energies exceed their liquids' measured surface tensions), were 1.3 J/m² too high on average, and their differences hardly beat predicting none (1.15 against 1.26 J/m²). The work functions of 41 faces, nearly all of elements, were 0.31 eV off, and 0.11 eV too low on average. Works between other compounds, and the distance, are unchecked. About a fifth of the library was added after this comparison: most of its magnets, ordered alloys and semimetals, every crystal of over 24 atoms, and those with Pr, Nd or a noble gas.", "properties": {"work of separation": {"bar": "missed, with an error in a change of 1.18 J/m², against a bar of 0.45 and 1.44 for predicting no change", "least_change_taken_as_resolved": "1.45 J/m²"}, "contact potential": {"bar": "missed, with an error in a change of 0.41 eV, against a bar of 0.30 and 0.82 for predicting no change", "least_change_taken_as_resolved": "0.45 eV"}}}, "warnings": ["Nothing tests how far the two crystals would react in time, or whether this interface could be grown. Other faces, endings or oxygen contents can give very different values."], "substrate": {"formula": "Zr", "space_group": "P6_3/mmc", "lattice_lengths_A": [3.236, 3.236, 5.14], "face": "(10-10)", "cells_in_the_ending": 1, "outer_planes_before_relaxing": "Zr, Zr at 0.9 Å, Zr at 2.8 Å", "bare_work_function_eV": 3.79}, "film": {"formula": "W", "space_group": "Pm-3n", "lattice_lengths_A": [5.037, 5.037, 5.037], "face": "(100)", "cells_in_the_ending": 1, "outer_planes_before_relaxing": "W, W₃ at 1.3 Å, W at 2.5 Å", "note": "The lattice lengths are the unstrained crystal's, and the bare levels the strained film's.", "bare_work_function_eV": 4.46}, "fit": "2 cells of W(100) on 3 of Zr(10-10), with [010] along [0001], in 49.9 Å² and 70 atoms; the film is strained by +2.1% and −3.6% in the plane and +0.7% along its normal", "values": {"work_of_separation_J_per_m2": 4.97, "shortest_distance_across_A": 2.62, "contact_potential_eV": 0.67}, "standard_errors": {}, "definitions": {"work_of_separation_J_per_m2": "The energy to part the interface into two relaxed slabs, with the film still strained.", "shortest_distance_across_A": "The shortest distance between an atom of the substrate and one of the film.", "contact_potential_eV": "The film's work function less the substrate's, on the bare faces that join."}, "search": ["the learned potential PET-MAD, with D3's dispersion, relaxed 32 placings of 2 pairs of endings, and has a work of separation of 5.31 J/m² for this one", "Zr ends, before relaxing and in one cell of its face, in Zr, Zr at 0.9 Å, Zr at 2.8 Å", "W ends, before relaxing and in one cell of its face, in W, W₃ at 1.3 Å, W at 2.5 Å"], "other_endings": ["in the same DFT with W ending in W₃, W at 1.3 Å, W₃ at 2.5 Å, which ranks 0.31 J/m² behind: contact potential +1.39 eV and work of separation 4.75 J/m², with a bare work function of 5.18 eV for W and W–Zr nearest across (its joined cell's furthest atom, of Zr, moved 0.77 Å)"], "bonding": "shortest distance across 2.62 Å (W–Zr, the film's atom first); contacts within 1.17 times their covalent radii and 0.7 Å of both atoms' shortest: W–Zr 40.1 per nm² at 2.62–3.36 Å", "structure": {"cell_A": [[0.0, 5.14, 0.0], [-9.709, 0.0, 0.0], [0.0, 0.0, 38.4]], "symbols": "Zr Zr Zr Zr Zr Zr Zr Zr Zr Zr Zr Zr Zr Zr Zr Zr Zr Zr Zr Zr Zr Zr Zr Zr Zr Zr Zr Zr Zr Zr W W W W W W W W W W W W W W W W W W W W W W W W W W W W W W W W W W W W W W W W", "substrate_atoms": 30, "positions_from_the_learned_potential_A": [[-3.25, 3.86, 6.85], [-4.87, 1.29, 7.74], [-4.86, 3.86, 9.54], [-6.48, 1.29, 10.45], [-3.24, 3.86, 12.3], [-4.85, 1.28, 13.24], [-4.85, 3.85, 14.99], [-6.41, 1.28, 16.0], [-3.23, 3.84, 17.67], [-4.85, 1.26, 19.17], [-0.02, 3.86, 6.85], [-1.63, 1.29, 7.74], [-1.63, 3.86, 9.54], [-3.24, 1.29, 10.45], [-0.0, 3.86, 12.3], [-1.62, 1.28, 13.24], [-1.58, 3.86, 15.13], [-3.28, 1.29, 15.99], [-0.0, 3.84, 18.37], [-1.59, 1.27, 18.85], [-6.49, 3.86, 6.85], [-8.1, 1.29, 7.74], [-8.1, 3.86, 9.54], [-0.01, 1.29, 10.45], [-6.47, 3.86, 12.3], [-8.09, 1.28, 13.24], [-8.11, 3.86, 15.14], [-9.71, 1.3, 16.14], [-6.47, 3.83, 17.7], [-8.13, 1.27, 18.85], [-7.29, 1.26, 31.55], [-0.01, 5.11, 31.41], [-0.01, 2.54, 31.41], [-7.29, 3.82, 30.52], [-0.02, 3.83, 29.04], [-8.51, 1.26, 29.06], [-6.09, 1.26, 29.06], [-7.3, 3.83, 27.86], [-7.3, 1.26, 26.57], [-0.02, 5.11, 26.56], [-0.02, 2.54, 26.57], [-7.33, 3.83, 25.3], [-0.02, 3.83, 23.97], [-8.52, 1.26, 24.0], [-6.1, 1.26, 24.08], [-7.32, 3.83, 22.75], [-7.25, 1.26, 21.48], [-0.01, 5.11, 21.35], [-0.02, 2.55, 21.36], [-7.18, 3.84, 20.25], [-2.44, 1.26, 31.55], [-4.87, 5.11, 31.41], [-4.86, 2.54, 31.41], [-2.44, 3.82, 30.52], [-4.87, 3.83, 29.04], [-3.65, 1.26, 29.06], [-1.24, 1.26, 29.06], [-2.45, 3.83, 27.86], [-2.45, 1.26, 26.57], [-4.87, 5.11, 26.56], [-4.87, 2.54, 26.57], [-2.42, 3.83, 25.3], [-4.87, 3.83, 24.1], [-3.64, 1.26, 24.09], [-1.22, 1.26, 24.0], [-2.41, 3.82, 22.74], [-2.49, 1.26, 21.48], [-4.87, 5.1, 21.73], [-4.87, 2.56, 21.73], [-2.57, 3.84, 20.24]], "relaxed_positions_A": [[-3.25, 3.86, 6.85], [-4.87, 1.29, 7.74], [-4.86, 3.86, 9.54], [-6.48, 1.29, 10.45], [-3.24, 3.86, 12.3], [-4.85, 1.28, 13.24], [-4.86, 3.85, 15.03], [-6.42, 1.28, 16.01], [-3.24, 3.85, 17.72], [-4.86, 1.27, 19.15], [-0.02, 3.86, 6.85], [-1.63, 1.29, 7.74], [-1.63, 3.86, 9.54], [-3.24, 1.29, 10.45], [0.0, 3.86, 12.3], [-1.62, 1.28, 13.24], [-1.6, 3.85, 15.15], [-3.29, 1.28, 16.0], [-0.01, 3.84, 18.38], [-1.58, 1.27, 18.88], [-6.49, 3.86, 6.85], [-8.1, 1.29, 7.74], [-8.1, 3.86, 9.54], [-0.01, 1.29, 10.45], [-6.47, 3.86, 12.3], [-8.09, 1.28, 13.24], [-8.12, 3.85, 15.15], [-9.71, 1.28, 16.15], [-6.47, 3.84, 17.73], [-8.15, 1.27, 18.88], [-7.29, 1.27, 31.54], [-0.01, 5.12, 31.4], [-0.0, 2.55, 31.4], [-7.29, 3.83, 30.51], [-0.01, 3.84, 29.04], [-8.5, 1.26, 29.05], [-6.08, 1.26, 29.05], [-7.29, 3.83, 27.86], [-7.29, 1.27, 26.56], [-0.01, 5.12, 26.56], [-0.01, 2.55, 26.56], [-7.31, 3.84, 25.31], [-0.01, 3.84, 24.0], [-8.52, 1.27, 24.0], [-6.09, 1.27, 24.05], [-7.32, 3.84, 22.74], [-7.25, 1.27, 21.51], [-0.01, 5.12, 21.38], [-0.01, 2.55, 21.38], [-7.22, 3.84, 20.24], [-2.43, 1.27, 31.54], [-4.86, 5.12, 31.4], [-4.86, 2.55, 31.4], [-2.43, 3.83, 30.51], [-4.86, 3.84, 29.04], [-3.64, 1.26, 29.05], [-1.23, 1.26, 29.05], [-2.44, 3.83, 27.86], [-2.44, 1.27, 26.56], [-4.87, 5.12, 26.56], [-4.87, 2.55, 26.56], [-2.42, 3.84, 25.31], [-4.87, 3.84, 24.06], [-3.64, 1.27, 24.05], [-1.22, 1.27, 24.0], [-2.41, 3.84, 22.74], [-2.48, 1.27, 21.51], [-4.87, 5.1, 21.66], [-4.87, 2.57, 21.66], [-2.51, 3.84, 20.24]], "largest_force_eV_per_A": 0.047}, "run_times": ["structure search with the learned potential PET-MAD and D3 (70 atoms): 145 s on 16 vCPUs (AMD EPYC).", "r²SCAN+rVV10 relaxation of a slab in our DFT code, 5 runs (30 to 70 atoms): 55 to 141 s each on 16 vCPUs (AMD EPYC, Intel Xeon).", "r²SCAN+rVV10 single point of a slab in our DFT code, 5 runs (30 to 70 atoms): 27 to 178 s each on 16 vCPUs (AMD EPYC, Intel Xeon)."]}